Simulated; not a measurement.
{"formula": "MgAl2Te2Se2", "space_group": "C2", "property": "electric field gradients and quadrupole couplings", "method": {"name": "r²SCAN+rVV10", "program": "dft", "known_error": "In our tests on 74 crystals, 83 quadrupole couplings of various elements lay typically 10% from the measured ones, and within 25% four times in five, though small ones can be far off."}, "notes": ["The gradients are for atoms at rest. Vzz is the tensor's principal value of largest size. A coupling is the size of eQVzz/h, for the isotope's tabulated quadrupole moment Q (Stone, IAEA, INDC(NDS)-0833, 2021). A site's number counts its element's sites in the structure's order.", "Spin–orbit coupling is left out, which can move the gradients at and beside Te. In our tests it moved some heavy elements' by next to nothing, and Bi's in Bi₂Se₃ by over half.", "The remaining notes are on the crystal's structure and ground state.", "The gap in r²SCAN+rVV10 is typically 20 to 30% too narrow, by our tests.", "With spin–orbit coupling a gap in r²SCAN+rVV10 is usually too narrow, so it needn't be nearer the real one than the gap without."], "caution": "Some of these results are doubtful; see the notes after them.", "structure": {"cell": {"a": 8.35, "b": 11.125, "c": 5.927, "beta": 133.2}, "sites": [["Mg", "2a", 0, 0, 0], ["Al", "2a", 0, 0.4936, 0], ["Al", "2b", 0, 0.7287, 0.5], ["Te", "4c", 0.2256, 0.3515, 0.4817], ["Se", "4c", 0.2258, 0.6212, 0.984]], "relaxed_in": "r²SCAN+rVV10", "starting_structure": "a calculated one from the Open Quantum Materials Database"}, "values": {"sites": {"Mg": {"Vzz_1e21_V_per_m2": -0.66, "asymmetry": 0.59, "isotope": "25Mg", "quadrupole_coupling_size_MHz": 3.19, "highest_NQR_line_MHz": 0.905}, "Al1": {"Vzz_1e21_V_per_m2": 0.26, "asymmetry": 0.74, "Vzz_axis": "at 55° to its shortest bond (to Se)", "isotope": "27Al", "quadrupole_coupling_size_MHz": 0.913, "highest_NQR_line_MHz": 0.252}, "Al2": {"Vzz_1e21_V_per_m2": 0.38, "asymmetry": 0.12, "Vzz_axis": "along b", "isotope": "27Al", "quadrupole_coupling_size_MHz": 1.35, "highest_NQR_line_MHz": 0.404}, "Te": {"Vzz_1e21_V_per_m2": -22.0, "asymmetry": 0.86}, "Se": {"Vzz_1e21_V_per_m2": -16.0, "asymmetry": 0.65}}}, "ground_state": {"method": "r²SCAN+rVV10", "program": "dft", "energy_above_hull_meV_per_atom": 14, "magnetic_order": "none"}, "notes_on_the_results": {"notes": ["By Löwdin's projections, Al1's p orbital along the axis of Vzz holds 0.58 electrons, and the two across it 0.58 each on average; Al2's p orbital along the axis of Vzz holds 0.60 electrons, and the two across it 0.59 each on average. These counts move charge from anions to cations, so they compare only between sites with like neighbours, and to about 0.03 electron. In our tests an imbalance of under 0.2 electron followed the gradient poorly.", "Where the asymmetry is near 1, Vzz's sign and axis say little."]}, "run_times": {"this_property": ["r²SCAN+rVV10 single point with electric field gradients (7 atoms, 200 k-points): 23 s on 4 vCPUs (AMD EPYC).", "r²SCAN+rVV10 single point (7 atoms, 200 k-points): 31 s on 4 vCPUs (AMD EPYC).", "Together these used 3.6 vCPU-minutes."]}}